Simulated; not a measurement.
{"formula": "Ta2RhSi2", "space_group": "C2/m", "property": "electric field gradients and quadrupole couplings", "method": {"name": "r²SCAN", "program": "dft", "known_error": "In our tests on 74 crystals, 83 quadrupole couplings of various elements lay typically 10% from the measured ones, and within 25% four times in five, though small ones can be far off."}, "notes": ["The gradients are for atoms at rest. Vzz is the tensor's principal value of largest size. A coupling is the size of eQVzz/h, for the isotope's tabulated quadrupole moment Q (Stone, IAEA, INDC(NDS)-0833, 2021). A site's number counts its element's sites in the structure's order.", "Spin–orbit coupling is left out, which can move the gradients at and beside Ta. In our tests it moved some heavy elements' by next to nothing, and Bi's in Bi₂Se₃ by over half."], "caution": "Some of these results are doubtful; see the notes after them.", "values": {"sites": {"Ta1": {"Vzz_1e21_V_per_m2": -6.73, "asymmetry": 0.34, "Vzz_axis": "towards a neighbouring Rh", "isotope": "181Ta", "quadrupole_coupling_size_MHz": 516, "highest_NQR_line_MHz": 109}, "Ta2": {"Vzz_1e21_V_per_m2": -13.4, "asymmetry": 0.54, "Vzz_axis": "towards a neighbouring Si", "isotope": "181Ta", "quadrupole_coupling_size_MHz": 1023, "highest_NQR_line_MHz": 213}, "Rh": {"Vzz_1e21_V_per_m2": 4.05, "asymmetry": 0.69}, "Si1": {"Vzz_1e21_V_per_m2": 1.95, "asymmetry": 0.47}, "Si2": {"Vzz_1e21_V_per_m2": 2.93, "asymmetry": 0.54}}}, "structure": {"cell": {"a": 10.006, "b": 3.733, "c": 9.144, "beta": 119.12}, "sites": [["Ta", "4i", 0.0245, 0, 0.1859], ["Ta", "4i", 0.1917, 0, 0.6], ["Rh", "4i", 0.2887, 0, 0.1396], ["Si", "4i", 0.3666, 0, 0.9337], ["Si", "4i", 0.4733, 0, 0.613]], "relaxed_in": "r²SCAN", "starting_structure": "a calculated one from the Alexandria database"}, "ground_state": {"method": "r²SCAN", "program": "dft", "energy_above_hull_meV_per_atom": 88, "magnetic_order": "none"}, "notes_on_the_results": {"notes": ["By Löwdin's projections, Ta1's d orbitals hold 4.16 electrons, and dxy + dx²−y² − (dxz + dyz)/2 − dz² is −0.04, with z along the axis of Vzz; Ta2's d orbitals hold 4.15 electrons, and dxy + dx²−y² − (dxz + dyz)/2 − dz² is −0.09, with z along the axis of Vzz. These counts move charge from anions to cations, so they compare only between sites with like neighbours, and to about 0.03 electron. A positive imbalance makes Vzz more positive, but uneven p orbitals, which aren't counted, often outweigh it.", "At Rh, Si1 and Si2, a coarser mesh of k-points may change the gradient by up to a quarter, or by 0.04 × 10²¹ V/m² where it is small."]}, "run_times": {"this_property": ["r²SCAN single point with electric field gradients, 2 runs (10 atoms): 20 s (2,688 k-points) and 21 s (1,280 k-points) on 16 vCPUs.", "r²SCAN single point (10 atoms, 675 k-points): 8 s on 16 vCPUs (AMD EPYC).", "Together these used 13 vCPU-minutes."]}}